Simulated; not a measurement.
{"material": "amorphous Al₇₂Zr₁₇Si₁₁ oxide", "family": "silicate glasses and oxynitrides", "design": {"base": "Al", "second": "Si", "second_percent": 11, "third": "Zr", "third_percent": 17, "fourth": null, "fourth_percent": 0, "nitrogen": 0}, "nominal_atomic_percent": {"Al": 27.27, "O": 62.12, "Si": 4.17, "Zr": 6.44}, "method": "One cell of this glass, which learned potentials quenched from the melt and DFT then relaxed. One cell's values scatter about the glass's. Springs kept the hot anions from pairing. So fast a quench leaves more disorder than a real glass has, and the composition may really crystallise or unmix. VASP then calculated the cells in r²SCAN+rVV10 at one k-point, without spin. A cell counts as relaxed if no force is over 0.15 eV/Å. A learned potential proposes how the ions follow a strain or a field, and directions in which it slides are pinned. That can leave one cell's modulus a fifth too high. The moduli are Voigt's averages, an upper bound. Neighbours are counted within 1.32 times the cation's usual distance to its three nearest anions, and their means are over the cations. The mean bond length averages each kind of bond's median. The formation energy is from the elements' crystals and molecules, whose runs had their own cutoff and k-meshes, with no correction. The electrons' responses are plain r²SCAN's. The spectrum is of independent electrons on a finer mesh, with the empty bands raised by HSE06's shift. Tauc's line is fitted where α is 30,000 to 200,000 per cm, and no gap is given where it ends well below the cells' lowest transitions. The index is at 633 nm, from ε∞ in a finite field, with that spectrum's dispersion.", "check_against_measurements": {"summary": "Against measurements on dense films and bulk glasses of oxides and oxynitrides, this method's mean error, and its root-mean-square error in a change, were: density 1% low and 5% (45 cases); Young's modulus 18% low and 21% (29 cases); index 1% high and 3% (34 cases); dielectric constant κ 3% low and 37% (76 cases); Tauc gap 13% low and 23% (31 cases, and 1 with no value). Over amorphous materials of all sorts, they were 1% high and 2% for 50 bond lengths, and 1% high and 13% for 53 coordination numbers. No formation energy or thermal conductivity was compared.", "properties": {"density": {"bar": "met", "least_change_taken_as_resolved": "12%"}, "Young's modulus": {"bar": "missed, with an error in a change of 21% (23% among films), against a bar of 11% and 64% for predicting no change", "least_change_taken_as_resolved": "26%"}, "refractive index": {"bar": "missed, with an error in a change of 4.1% among films, against a bar of 3.5% and 19% for predicting no change", "least_change_taken_as_resolved": "7%"}, "dielectric constant κ": {"bar": "missed, with an error in a change of 37% (45% among films), against a bar of 15% and 90% for predicting no change", "least_change_taken_as_resolved": "45%"}, "Tauc gap": {"bar": "missed, with an error in a change of 23%, against a bar of 9% and 39% for predicting no change", "least_change_taken_as_resolved": "26%"}, "mean bond length": {"bar": "missed, with an error in a change of 2.7% among films, against a bar of 2% and 22% for predicting no change", "least_change_taken_as_resolved": "4%"}, "mean coordination number": {"bar": "missed, with an error in a change of 13% (15% among films), against a bar of 10% and 69% for predicting no change", "least_change_taken_as_resolved": "17%"}}}, "atoms_in_the_cell": {"Al": 28, "O": 64, "Si": 4, "Zr": 7}, "density_g_per_cm3": 3.568, "youngs_modulus_gpa": 146.322, "mean_coordination": 4.846, "mean_bond_length_angstrom": 1.87, "formation_energy_ev_per_atom": -3.27, "static_dielectric_constant": 10.158, "refractive_index": 1.764, "tauc_gap_ev": 5.776, "bulk_modulus_gpa": 108.161, "shear_modulus_gpa": 57.402, "electronic_dielectric_constant": 3.051, "hse06_gap_between_levels_at_gamma_ev": 5.448, "failures": [], "structure_from_the_learned_potential": {"cubic_cell_side_angstrom": 10.579, "positions_angstrom": {"Al": [[9.662, 7.174, 4.103], [0.893, 8.16, 2.254], [4.085, 5.051, 3.649], [3.136, 6.304, 0.735], [1.085, 9.524, 5.265], [1.568, 4.144, 2.04], [2.851, 1.973, 8.021], [1.887, 10.503, 2.594], [8.959, 2.222, 9.829], [3.674, 0.326, 5.519], [0.566, 8.424, 7.719], [3.646, 8.265, 4.092], [1.817, 8.567, 10.087], [8.408, 8.313, 2.076], [4.828, 8.458, 9.931], [10.065, 10.237, 0.095], [5.932, 6.928, 7.332], [8.235, 3.496, 7.355], [6.674, 5.907, 4.492], [0.611, 4.217, 7.313], [3.179, 6.375, 8.184], [5.161, 2.737, 4.377], [1.834, 2.428, 4.922], [4.765, 0.167, 2.8], [4.51, 4.048, 6.433], [1.733, 6.401, 5.54], [5.963, 6.349, 1.451], [7.296, 0.093, 0.275]], "O": [[4.987, 2.608, 10.488], [8.25, 3.201, 5.6], [0.092, 10.015, 6.748], [3.319, 0.527, 1.769], [1.714, 3.455, 0.49], [3.467, 5.555, 9.753], [5.907, 9.827, 10.109], [7.349, 6.393, 8.14], [1.987, 7.621, 8.617], [8.445, 5.825, 4.372], [4.222, 1.205, 4.105], [9.875, 7.296, 2.17], [0.378, 9.31, 9.433], [9.171, 2.173, 8.055], [9.383, 6.48, 9.856], [4.368, 0.927, 8.283], [1.918, 5.45, 7.064], [6.202, 7.261, 5.604], [1.708, 7.345, 0.799], [6.984, 1.038, 7.864], [3.273, 6.557, 4.574], [7.594, 9.096, 6.957], [3.397, 3.705, 4.987], [6.71, 3.792, 8.161], [9.702, 7.487, 7.496], [7.884, 4.212, 2.289], [1.319, 3.173, 3.419], [5.286, 10.419, 6.156], [9.365, 2.152, 3.616], [5.323, 2.358, 6.198], [8.141, 8.389, 3.829], [8.085, 0.476, 5.347], [2.934, 5.297, 2.177], [9.485, 4.859, 7.607], [2.521, 8.775, 2.829], [3.791, 3.439, 7.972], [4.672, 5.606, 7.322], [8.671, 0.01, 9.529], [0.234, 8.607, 3.967], [0.354, 5.932, 4.58], [4.84, 3.542, 2.798], [8.567, 9.806, 1.219], [5.143, 9.214, 3.649], [5.869, 0.666, 1.551], [10.516, 1.485, 10.468], [2.575, 1.462, 6.347], [5.651, 4.551, 5.046], [9.21, 3.881, 10.269], [0.705, 9.821, 1.417], [7.63, 1.84, 0.323], [6.721, 2.056, 3.726], [4.75, 7.73, 8.371], [2.425, 1.338, 9.681], [1.2, 2.996, 8.479], [7.486, 7.087, 1.287], [4.663, 7.3, 0.724], [0.513, 3.369, 5.772], [2.979, 9.369, 5.311], [1.462, 0.559, 4.202], [6.081, 4.869, 0.502], [3.355, 9.389, 10.2], [1.312, 7.937, 6.178], [5.515, 6.169, 3.125], [10.514, 4.793, 2.154]], "Si": [[8.953, 6.361, 8.32], [8.111, 1.908, 4.572], [1.229, 2.395, 10.024], [5.583, 1.075, 7.206]], "Zr": [[9.013, 5.367, 0.924], [6.865, 9.242, 5.182], [4.299, 0.685, 10.492], [8.771, 0.062, 7.479], [5.189, 4.232, 9.313], [9.904, 4.066, 4.052], [6.449, 3.012, 1.628]]}}, "structure_relaxed_by_dft": {"cubic_cell_side_angstrom": 10.56, "positions_angstrom": {"Al": [[9.648, 7.162, 4.105], [0.893, 8.134, 2.254], [4.081, 5.041, 3.65], [3.124, 6.295, 0.732], [1.09, 9.504, 5.255], [1.578, 4.134, 2.037], [2.842, 1.963, 8.01], [1.877, 10.485, 2.587], [8.932, 2.206, 9.799], [3.668, 0.318, 5.516], [0.567, 8.408, 7.704], [3.65, 8.241, 4.078], [1.799, 8.568, 10.077], [8.398, 8.298, 2.072], [4.82, 8.454, 9.914], [10.045, 10.229, 0.099], [5.912, 6.921, 7.325], [8.217, 3.49, 7.332], [6.666, 5.892, 4.49], [0.598, 4.202, 7.293], [3.16, 6.361, 8.171], [5.144, 2.732, 4.374], [1.828, 2.41, 4.913], [4.753, 0.165, 2.796], [4.506, 4.039, 6.429], [1.734, 6.379, 5.532], [5.958, 6.344, 1.449], [7.28, 0.099, 0.288]], "O": [[4.967, 2.614, 10.484], [8.232, 3.193, 5.58], [0.101, 10.001, 6.732], [3.307, 0.539, 1.771], [1.733, 3.448, 0.49], [3.453, 5.541, 9.737], [5.902, 9.815, 10.088], [7.33, 6.388, 8.134], [1.979, 7.613, 8.608], [8.437, 5.812, 4.383], [4.219, 1.196, 4.105], [9.855, 7.272, 2.175], [0.364, 9.305, 9.402], [9.168, 2.172, 8.024], [9.393, 6.479, 9.828], [4.361, 0.921, 8.279], [1.906, 5.435, 7.059], [6.185, 7.247, 5.598], [1.694, 7.327, 0.792], [6.982, 1.037, 7.859], [3.274, 6.541, 4.571], [7.568, 9.084, 6.965], [3.393, 3.692, 4.983], [6.695, 3.787, 8.143], [9.677, 7.483, 7.456], [7.874, 4.227, 2.291], [1.323, 3.164, 3.411], [5.28, 10.396, 6.153], [9.351, 2.139, 3.588], [5.317, 2.351, 6.191], [8.124, 8.365, 3.824], [8.074, 0.471, 5.338], [2.935, 5.293, 2.177], [9.461, 4.857, 7.585], [2.52, 8.755, 2.82], [3.785, 3.426, 7.961], [4.655, 5.6, 7.309], [8.652, 0.042, 9.524], [0.235, 8.593, 3.957], [0.363, 5.916, 4.564], [4.821, 3.537, 2.795], [8.562, 9.793, 1.223], [5.141, 9.192, 3.637], [5.863, 0.654, 1.553], [10.492, 1.487, 10.464], [2.569, 1.45, 6.339], [5.644, 4.539, 5.04], [9.19, 3.865, 10.244], [0.715, 9.792, 1.397], [7.6, 1.851, 0.32], [6.704, 2.051, 3.714], [4.733, 7.723, 8.358], [2.41, 1.325, 9.664], [1.198, 2.997, 8.465], [7.478, 7.082, 1.263], [4.653, 7.287, 0.721], [0.505, 3.349, 5.758], [2.98, 9.342, 5.293], [1.46, 0.556, 4.198], [6.077, 4.866, 0.505], [3.344, 9.375, 10.186], [1.317, 7.917, 6.165], [5.513, 6.164, 3.123], [10.508, 4.782, 2.134]], "Si": [[8.938, 6.354, 8.293], [8.099, 1.899, 4.555], [1.22, 2.394, 10.009], [5.58, 1.074, 7.203]], "Zr": [[9.005, 5.36, 0.906], [6.847, 9.223, 5.181], [4.29, 0.693, 10.479], [8.767, 0.058, 7.468], [5.174, 4.23, 9.302], [9.883, 4.06, 4.02], [6.439, 3.011, 1.634]]}}, "run_times": ["melt and quench on the learned potential PET-MAD-S 1.6 (with VASP's single points, to correct its pressure), 6 runs (98 to 103 atoms): 2,510 to 5,748 s each on 4 vCPUs (AMD EPYC, Intel Xeon).", "r²SCAN+rVV10 relaxation in VASP, 6 runs (98 to 103 atoms): 232 to 662 s each on 16 vCPUs (AMD EPYC).", "r²SCAN response to a field in VASP, 4 runs (98 to 103 atoms): 640 to 1,615 s each on 16 vCPUs (AMD EPYC).", "r²SCAN+rVV10 force constants in VASP, 4 runs (98 to 103 atoms): 448 to 637 s each on 16 vCPUs (AMD EPYC, Intel Xeon).", "r²SCAN+rVV10 elastic constants in VASP, 6 runs (98 to 103 atoms): 669 to 1,444 s each on 16 vCPUs (AMD EPYC, Intel Xeon).", "HSE06 levels in VASP, 4 runs (98 to 103 atoms): 153 to 345 s each on 16 vCPUs (AMD EPYC).", "r²SCAN optical spectrum in VASP, 4 runs (98 to 103 atoms): 272 to 892 s each on 16 vCPUs (AMD EPYC, Intel Xeon)."]}